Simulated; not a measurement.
{"solid": "VAl10", "about": "A crystal that was calculated as a possible film or rival in conductors' atomic layer deposition. It may be unstable, or no solid at these temperatures. It was relaxed from a database's structure, with no shaking. No other forms were searched, so this needn't be the lowest or the usual one.", "method": "Plane-wave PAW DFT, with no Hubbard U or spin–orbit coupling. rev-vdW-DF2 made the structures, and the other functionals are single points on those. Each energy had a search for lower electronic states, and is extrapolated to no smearing. optB88-vdW is close kin to rev-vdW-DF2, so their agreement shows little, and RPBE has no dispersion, which leaves layered and molecular crystals strained or unbound. Every functional's thermal terms come from rev-vdW-DF2's harmonic phonons (by phonopy), at a fixed volume, with no electronic, magnetic or configurational entropy. Melting, sublimation and other changes of phase are ignored.", "lab_check": "Against 26 measured enthalpies of formation of silicides and aluminides, the mean absolute error was 0.032 eV an atom (5.9% of the mean size) in rev-vdW-DF2, 0.046 (8.6%) in r²SCAN+rVV10, 0.049 (9.1%) in optB88-vdW and 0.026 (4.8%) in RPBE. In rev-vdW-DF2, 226 differences between them of over 0.1 eV an atom (0.29 on average) were 15% off, and 100% had the right sign. So rev-vdW-DF2 met our pass mark (0.07 eV an atom and 15%, with differences under 50% off and 85% right in sign). Other solids weren't checked.", "formation_in_eV_an_atom": {"from": "solid V and solid Al", "static_energy": {"rev-vdW-DF2": -0.099, "r²SCAN+rVV10": -0.095, "optB88-vdW": -0.119, "RPBE": -0.093}, "agreement_on_that": "The methods agree on the sign, and range over 0.03 eV an atom, or 26% of their mean.", "enthalpy_at_298_K": {"rev-vdW-DF2": -0.097, "r²SCAN+rVV10": -0.092, "optB88-vdW": -0.116, "RPBE": -0.091}, "free_energy_at_200_°C": {"rev-vdW-DF2": -0.086, "r²SCAN+rVV10": -0.081, "optB88-vdW": -0.105, "RPBE": -0.08}, "free_energy_at_300_°C": {"rev-vdW-DF2": -0.083, "r²SCAN+rVV10": -0.079, "optB88-vdW": -0.103, "RPBE": -0.077}, "free_energy_at_400_°C": {"rev-vdW-DF2": -0.08, "r²SCAN+rVV10": -0.076, "optB88-vdW": -0.1, "RPBE": -0.075}}, "in_rev-vdW-DF2": {"space_group": "Fd-3m (227)", "volume_in_Å³_an_atom": 17.09, "shortest_distances_in_Å": {"Al–Al": 2.652, "Al–V": 2.561}, "structure": {"cell": {"a_Å": 10.207, "b_Å": 10.207, "c_Å": 10.207, "alpha": 60.0, "beta": 60.0, "gamma": 60.0}, "fractional_positions": "Al 0.6250 0.6250 0.6250; Al 0.6250 0.1250 0.6250; Al 0.6250 0.6250 0.1250; Al 0.1250 0.6250 0.6250; Al 0.1404 0.1404 0.8596; Al 0.1096 0.3904 0.1096; Al 0.3904 0.1096 0.3904; Al 0.3904 0.3904 0.1096; Al 0.3904 0.1096 0.1096; Al 0.1096 0.3904 0.3904; Al 0.8596 0.1404 0.1404; Al 0.1404 0.8596 0.1404; Al 0.8596 0.1404 0.8596; Al 0.1404 0.8596 0.8596; Al 0.1096 0.1096 0.3904; Al 0.8596 0.8596 0.1404; Al 0.3026 0.8272 0.3026; Al 0.4228 0.6825 0.9474; Al 0.9474 0.9474 0.6825; Al 0.6825 0.9474 0.9474; Al 0.9474 0.6825 0.4228; Al 0.6825 0.9474 0.4228; Al 0.4228 0.9474 0.6825; Al 0.3026 0.3026 0.8272; Al 0.8272 0.3026 0.3026; Al 0.3026 0.8272 0.5675; Al 0.5675 0.8272 0.3026; Al 0.3026 0.3026 0.5675; Al 0.3026 0.5675 0.8272; Al 0.8272 0.5675 0.3026; Al 0.5675 0.3026 0.3026; Al 0.9474 0.4228 0.6825; Al 0.6825 0.4228 0.9474; Al 0.9474 0.6825 0.9474; Al 0.9474 0.4228 0.9474; Al 0.9474 0.9474 0.4228; Al 0.4228 0.9474 0.9474; Al 0.5675 0.3026 0.8272; Al 0.8272 0.3026 0.5675; Al 0.3026 0.5675 0.3026; V 0.1250 0.1250 0.1250; V 0.1250 0.6250 0.1250; V 0.1250 0.1250 0.6250; V 0.6250 0.1250 0.1250"}, "phonons": {"atoms_in_the_supercell": 44, "highest_in_cm⁻¹_with_no_LO–TO_splitting": 411, "zero_point_energy_in_eV_an_atom": 0.042, "entropy_at_298_K_in_J/K_a_mole_of_formula_units": 286.5}}, "run_times": ["rev-vdW-DF2 relaxation of a crystal (44 atoms): 43 s on 16 vCPUs (Intel Xeon).", "rev-vdW-DF2 single point, with a search for lower electronic states (44 atoms): 99 s on 16 vCPUs (Intel Xeon).", "r²SCAN+rVV10 single point, with a search for lower electronic states (44 atoms): 90 s on 16 vCPUs (AMD EPYC).", "optB88-vdW single point, with a search for lower electronic states (44 atoms): 28 s on 16 vCPUs (AMD EPYC).", "RPBE single point, with a search for lower electronic states (44 atoms): 25 s on 16 vCPUs (AMD EPYC).", "rev-vdW-DF2 forces for phonopy's finite displacements, in the DFT code (44 atoms): 58 s on 16 vCPUs (AMD EPYC)."]}